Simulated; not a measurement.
{"formula": "Cu2SiS3", "space_group": "Imm2", "property": "orbital make-up of the electronic states", "method": {"name": "r²SCAN, with Löwdin's projections of the states", "program": "our DFT code", "known_error": "In our tests on 61 crystals, our DFT code and VASP agreed within 0.05 eV on a centre and 1 point on a share nine times in ten, but another choice of orbitals often changes a share by 10 to 60% of itself, and typically moves a centre by 0.1 eV, or by 0.3 for an early metal's d and 0.7 for a metal's p."}, "notes": ["Our DFT code projects the states on free atoms' orbitals, made orthogonal by Löwdin's method, and our own script averages over energy, so counts and shares are approximate.", "A shell's centre is the mean energy of the middle 80% of its filled states, over all its element's atoms, and its marks are the means around their 10% and 90% points. Its count includes its share of the bonds, so a formally empty shell has one too.", "Energies are from the valence-band top, and states are counted down to −12 eV, or −17 for Si 3p and S 3p. A shell may have gaps between its marks, so its centre is a mean and needn't be a level. Weight in a distant band can pull a mark far out, and the centre too.", "The shares of the highest filled and the lowest empty state are means over any states that are degenerate with them. Those within 0.3 eV can differ, since a flatter band nearby can outweigh that state.", "The remaining notes are on the crystal's structure and ground state.", "r²SCAN puts Cu's and Ag's filled d levels too high, so such a compound's gap is typically 0.6 to 1.1 eV too narrow, and can close."], "caution": "Some of these results are doubtful; see the notes after them.", "values": {"filled_shells": {"Cu 3d": {"electrons_per_atom": 9.8, "centre_eV": -2.25, "lower_mark_eV": -4.3, "upper_mark_eV": -1.1}, "Si 3p": {"electrons_per_atom": 2.2, "centre_eV": null, "lower_mark_eV": null, "upper_mark_eV": -2.8}, "S 3p": {"electrons_per_atom": 4.8, "centre_eV": -4.9, "lower_mark_eV": -7.5, "upper_mark_eV": -1.3}}, "shares_within_0.3_eV_of_the_valence_band_top_percent": {"Cu 3d": 48, "S 3p": 46, "Si 3p": 3, "the rest": 4}, "shares_within_0.3_eV_of_the_conduction_band_bottom_percent": {"Si 3p": 34, "S 3p": 18, "Cu 3d": 8, "the rest": 40}, "shares_of_the_highest_filled_state_percent": {"S 3p": 51, "Cu 3d": 46, "the rest": 3}, "shares_of_the_lowest_empty_state_percent": {"Si 3p": 38, "S 3p": 14, "Cu 3d": 7, "the rest": 42}}, "structure": {"cell": {"a": 3.634, "b": 10.918, "c": 5.274}, "sites": [["Cu", "4d", 0, 0.3368, 0], ["Si", "2a", 0, 0, 0.032], ["S", "2b", 0, 0.5, 0.2756], ["S", "4d", 0, 0.1629, 0.242]], "relaxed_in": "r²SCAN", "starting_structure": "a calculated one from the Open Quantum Materials Database"}, "ground_state": {"method": "r²SCAN", "program": "our DFT code", "energy_above_hull_meV_per_atom": 17, "magnetic_order": "none"}, "notes_on_the_results": {"notes": ["Part of Si 3p lies far down, among the s bands, which pull its lower mark down to −14.9 eV, and can pull its centre too, which comes out at −8.11 eV, so neither is given as a value.", "The rest of the states lies in shells that aren't named, such as most elements' outer s, or in no orbital, as between the atoms. At the conduction-band bottom it is so large that the named shells are a poor description. Most metals' empty p shells aren't projected on, so their neighbours' counts and shares take in part of that weight.", "The remaining notes are on the crystal's structure and ground state.", "Another structure of this formula, one from the Materials Project in space group Cc, lies 11 meV per atom below the crystal."]}, "run_times": {"this_property": ["Our DFT code, r²SCAN single point with density of states (6 atoms, 9×9×9 k-mesh, 16×16×16 k-mesh for the density of states): 22 s on 16 vCPUs (AMD EPYC)."]}}